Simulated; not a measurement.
{"formula": "MgAgAuAl", "space_group": "F-43m", "property": "orbital make-up of the electronic states", "method": {"name": "r²SCAN, with Löwdin's projections of the states", "program": "our DFT code", "known_error": "In our tests on 61 crystals, our DFT code and VASP agreed within 0.05 eV on a centre and 1 point on a share nine times in ten, but another choice of orbitals often changes a share by 10 to 60% of itself, and typically moves a centre by 0.1 eV, or by 0.3 for an early metal's d and 0.7 for a metal's p."}, "notes": ["Our DFT code projects the states on free atoms' orbitals, made orthogonal by Löwdin's method, and our own script averages over energy, so counts and shares are approximate.", "A shell's centre is the mean energy of the middle 80% of its filled states, over all its element's atoms, and its marks are the means around their 10% and 90% points. Its count includes its share of the bonds, so a formally empty shell has one too.", "Energies are from the Fermi level, and states are counted down to −12 eV, or −17 for Al 3p. A shell may have gaps between its marks, so its centre is a mean and needn't be a level. Weight in a distant band can pull a mark far out, and the centre too.", "Densities of states are of both spins, and are converged to about 5%, except beside narrow peaks and in dips. Those at the Fermi level are averaged over about 0.1 eV, so beside a steep edge they take in its tail.", "These states are calculated without spin–orbit coupling, which would split Au 5d."], "caution": "Some of these results are doubtful; see the notes after them.", "structure": {"cell": {"a": 6.435}, "sites": [["Mg", "4a", 0, 0, 0], ["Ag", "4c", 0.25, 0.25, 0.25], ["Au", "4d", 0.75, 0.75, 0.75], ["Al", "4b", 0.5, 0.5, 0.5]], "relaxed_in": "r²SCAN", "starting_structure": "a calculated one from the Alexandria database"}, "values": {"filled_shells": {"Ag 4d": {"electrons_per_atom": 9.8, "centre_eV": -5.91, "lower_mark_eV": -6.9, "upper_mark_eV": -4.7}, "Au 5d": {"electrons_per_atom": 9.7, "centre_eV": -5.64, "lower_mark_eV": -6.8, "upper_mark_eV": -4.4}, "Al 3p": {"electrons_per_atom": 3.0, "centre_eV": -3.72, "lower_mark_eV": -7.4, "upper_mark_eV": -0.7}}, "states_at_the_fermi_level_per_eV_per_atom": 0.22, "mean_states_per_eV_per_atom_in_ranges_from_the_fermi_level": {"−1.5 to 0 eV": 0.25, "−0.3 to 0 eV": 0.22, "0 to 0.3 eV": 0.22, "0 to 1.5 eV": 0.24}, "shares_at_the_fermi_level_percent": {"Al 3p": 45, "Au 5d": 7, "Ag 4d": 4, "the rest": 45}, "states_at_the_fermi_level_per_eV_per_atom_of_its_element": {"Ag 4d": 0.037, "Au 5d": 0.059, "Al 3p": 0.39}}, "ground_state": {"method": "r²SCAN", "program": "our DFT code", "energy_above_hull_meV_per_atom": 49, "magnetic_order": "none"}, "notes_on_the_results": {"notes": ["Within 1.5 eV of the Fermi level the density of states, per eV and atom and averaged over about 0.1 eV, is highest (0.29) at the lower end of that range. Within 1.5 eV of the Fermi level it is lowest (0.22) at −0.15 eV.", "The rest of the states lies in shells that aren't named, such as most elements' outer s, or in no orbital, as between the atoms. At the Fermi level it is so large that the named shells are a poor description. Most metals' empty p shells aren't projected on, so their neighbours' counts and shares take in part of that weight."]}, "run_times": {"this_property": ["Our DFT code, r²SCAN single point with density of states (4 atoms, 10×10×10 k-mesh, 18×18×18 k-mesh for the density of states): 16 s on 4 vCPUs (AMD EPYC)."]}}